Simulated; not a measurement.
{"formula": "Cd2ZnTe2Se", "space_group": "Cmc2_1", "property": "quasiparticle band gap", "method": {"name": "G₀W₀ from r²SCAN, without phonons or spin–orbit coupling, but for the values that name the coupling", "program": "dft", "known_error": "In our tests on 16 semiconductors with heavy atoms, none an oxide, G₀W₀ from r²SCAN missed the measured band gap by 0.2 eV on average without spin–orbit coupling, and by 0.13 with it."}, "notes": ["For the gap with spin–orbit coupling, each band edge is moved as the coupling moves it in r²SCAN.", "The DFT code gives the quasiparticle levels, and our own scripts extrapolate them in plane waves and k-points and interpolate them onto a denser mesh of k-points."], "structure": {"cell": {"a": 13.283, "b": 7.594, "c": 7.158}, "sites": [["Cd", "8b", 0.1564, 0.1779, 0], ["Zn", "4a", 0, 0.3558, 0.4768], ["Te", "8b", 0.1562, 0.1794, 0.6063], ["Se", "4a", 0, 0.3562, 0.1321]], "relaxed_in": "r²SCAN+rVV10", "starting_structure": "a calculated one from the Alexandria database"}, "values": {"band_gap_eV": 2.0, "gap_type": "direct", "valence_top_at": "Γ", "conduction_bottom_at": "Γ", "least_direct_gap_eV": 2.0, "numerical_error_eV": 0.08, "quasiparticle_weight_at_valence_top": 0.77, "quasiparticle_weight_at_conduction_bottom": 0.8, "gap_between_the_same_states_in_r²SCAN_eV": 1.36, "gap_between_the_same_states_with_bare_exchange_eV": 7.0, "band_gap_with_spin_orbit_eV": 1.81, "least_direct_gap_with_spin_orbit_eV": 1.81}, "ground_state": {"method": "r²SCAN+rVV10", "program": "dft", "energy_above_hull_meV_per_atom": 30, "band_gap_eV": 1.32, "band_gap_with_spin_orbit_eV": 1.12, "magnetic_order": "none"}, "notes_on_the_results": {"notes": ["G₀W₀ starts from r²SCAN without rVV10, whose gap on this structure is 1.36 eV.", "On 24 k-points, with the screening and the empty bands cut off at 100 eV, G₀W₀'s gap is an unconverged 1.90 eV. Extrapolating the mesh, from 8 and 24 points, changes that by +0.07 eV. Extrapolating the basis, by runs with harder PAW files and cutoffs of up to 260 eV on a coarser mesh, and by a remainder that is fitted to higher cutoffs in small cells, changes it by +0.03 eV. The numerical error is about ±0.08 eV, mostly from the k-mesh."]}, "run_times": {"this_property": ["G₀W₀@r²SCAN quasiparticle energies with their ground state, 4 runs (12 atoms): from 12 s (2 k-points, 920 bands, 100 eV screening cutoff) to 45 s (8 k-points, 920 bands, 100 eV screening cutoff) on 4 vCPUs (AMD EPYC), summing to 2.1 min.", "G₀W₀@r²SCAN quasiparticle energies with their ground state, 2 runs (12 atoms): 65 s (24 k-points, 920 bands, 100 eV screening cutoff) and 73 s (2 k-points, 3,544 bands, 260 eV screening cutoff) on 16 vCPUs (AMD EPYC).", "r²SCAN+rVV10 single point with band energies (12 atoms, 36 k-points, bands at 7 k-points): 9 s on 16 vCPUs (AMD EPYC).", "r²SCAN single point, 2 runs (12 atoms): 11 s (36 k-points) and 20 s (120 k-points) on 4 vCPUs (AMD EPYC 9R45).", "r²SCAN single point with band energies, 2 runs (12 atoms, 36 k-points): 37 s (bands at 4 k-points) and 43 s (bands at 51 k-points) on 4 vCPUs (Intel Xeon).", "r²SCAN+SOC single point with band energies (12 atoms, 36 k-points, with a search for the band edges over many further k-points): 30 s on 16 vCPUs (AMD EPYC).", "Together these used 63 vCPU-minutes."]}}